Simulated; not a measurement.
{"formula": "Rb3Bi3UTe8", "space_group": "R-3m", "property": "magnetic ground state among collinear orders", "method": {"name": "r²SCAN+rVV10", "program": "dft", "known_error": "On compounds of Ce, Yb and the actinides in our tests, it told rightly whether a magnet has a net moment or is an antiferromagnet in 29 of 41, and gave moments to 30 of 43 that have no magnetic order. Its competing phases and elements may have used any of our builds. Put on one zero, their energies agreed within 0.13 meV per atom in nine of ten, but about one magnetic run in fifty ended in another state."}, "notes": ["The moments are spins alone, and a site's is that within a sphere whose radius is about 0.4 of its atom's shortest bond.", "A label such as Te2 counts that element's sites, in the structure's order.", "The values with spin–orbit coupling rest on a further run, with no atom moved and the spins started along c. All the others leave it out. A small change in an actinide's spin doesn't show that the coupling matters little.", "A partly filled 5f shell has several states in r²SCAN, and a calculation can end in one that is up to 0.1 eV per atom above the lowest, with another gap and another ranking of the magnetic orders.", "The moments on uranium are the spins alone, without the orbital moment, which opposes the spin and is usually as large or larger. The real moments on uranium, and their order, may be quite different, or they may vanish.", "The ground state's band edges weren't searched for again with spin–orbit coupling, so its gap with that may be too wide. The ground state's two gaps alone don't show whether spin–orbit coupling has inverted the bands.", "With moments on an open 5f shell, the gap in r²SCAN+rVV10 was typically one to two thirds of HSE06's in our tests, both without spin–orbit coupling, which may narrow them.", "With spin–orbit coupling a gap in r²SCAN+rVV10 is usually too narrow, unless the bands are inverted, so it needn't be nearer the real one than the gap without.", "The nearest spins form triangles, whose three spins can't all be opposed. So a non-collinear order, which this search leaves out, may be lower."], "caution": "Some of these results are doubtful; see the notes after them.", "values": {"magnetic_order": "antiferromagnetic", "kind_of_order_is_decided_in_this_method": false, "net_moment_μB_per_formula_unit": 0.0, "site_moments_μB": {"U": [2.17, -2.17], "Te2": [0.04, -0.04]}, "with_spin_orbit": {"sizes_of_spin_moments_μB": {"U": 1.97}}, "without_it_on_the_same_k_points": {"sizes_of_spin_moments_μB": {"U": 2.17}}, "list_of_orders_from_another_structure_or_filling": [{"order": "the ground state's order (spins opposed in 2/3 of the U–U pairs at 8.99 Å and 1/3 at 10.07 Å)", "energy_meV_per_magnetic_atom": -300}, {"order": "spins opposed in none of the U–U pairs at 8.99 Å and all at 10.07 Å", "energy_meV_per_magnetic_atom": -245}, {"order": "spins opposed in 2/3 of the U–U pairs at 8.99 Å and 2/3 at 10.07 Å", "energy_meV_per_magnetic_atom": -55}, {"order": "parallel spins", "energy_meV_per_magnetic_atom": 0}]}, "structure": {"cell": {"a": 9.006, "c": 25.851}, "sites": [["Rb", "9d", 0.5, 0, 0.5], ["Bi", "9e", 0.5, 0, 0], ["U", "3a", 0, 0, 0], ["Te", "6c", 0, 0, 0.2648], ["Te", "18h", 0.1642, 0.8358, 0.0671]], "relaxed_in": "r²SCAN+rVV10", "starting_structure": "a calculated one from the Alexandria database"}, "ground_state": {"method": "r²SCAN+rVV10", "program": "dft", "energy_above_hull_meV_per_atom": 27}, "notes_on_the_results": {"notes": ["By their coarse meshes of k-points, the list's energies can be several meV off.", "The magnetic order is undecided, since the lowest states are too close to rank with confidence. One of them has a net moment of 2.0 μB per formula unit, and the values are for another. Spins are opposed in 2/3 of the U–U pairs at 9.01 Å and in 1/3 at 10.06 Å. The spins form alternating (101) layers, 7.5 Å apart. With its spins parallel, the net moment is 2.00 μB per formula unit, which counts the spin outside the spheres too.", "This is the lowest state found from seven collinear starts. The list's distances and energies, per U, are from rougher runs with fewer k-points, on the structure to which parallel spins first relaxed. With the two compared states relaxed and with the full k-points, this state lies 0.5 meV per U below parallel spins. The list leaves out the state without moments, which lies at +1418. In the list, the state at 0 is a metal.", "The starting structure's symmetry leaves electrons in a partly filled degenerate level, which this order's lower symmetry splits. Parallel spins weren't found with the same distortion, so the small difference between the two may hold more than a coupling of the spins.", "Spin–orbit coupling, which the search of orders leaves out, splits an f shell's levels by itself, so the real crystal may gain nothing by distorting.", "In its magnetic order, a distortion strains the crystal by up to 0.4%, which is averaged out in the structure that is given.", "The list is from before parallel spins gained 214 meV per U, so its differences hold much of that gain, and aren't couplings of the spins."]}}